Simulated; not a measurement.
{"formula": "SrIn2As", "space_group": "Amm2", "property": "orbital make-up of the electronic states", "method": {"name": "r²SCAN+rVV10, with Löwdin's projections of the states", "program": "our DFT code", "known_error": "In our tests on 61 crystals, our DFT code and VASP agreed within 0.05 eV on a centre and 1 point on a share nine times in ten, but another choice of orbitals often changes a share by 10 to 60% of itself, and typically moves a centre by 0.1 eV, or by 0.3 for an early metal's d and 0.7 for a metal's p."}, "notes": ["Our DFT code projects the states on free atoms' orbitals, made orthogonal by Löwdin's method, and our own script averages over energy, so counts and shares are approximate.", "A shell's centre is the mean energy of the middle 80% of its filled states, over all its element's atoms, and its marks are the means around their 10% and 90% points. Its count includes its share of the bonds, so a formally empty shell has one too.", "Energies are from the Fermi level, and states are counted down to −17 eV. A shell may have gaps between its marks, so its centre is a mean and needn't be a level. Weight in a distant band can pull a mark far out, and the centre too.", "Densities of states are of both spins, and are converged to about 5%, except beside narrow peaks and in dips. Those at the Fermi level are averaged over about 0.1 eV, so beside a steep edge they take in its tail.", "The rest of the states lies in shells that aren't named, such as most elements' outer s, or in no orbital, as between the atoms. Most metals' empty p shells aren't projected on, so their neighbours' counts and shares take in part of that weight.", "The empty d shell of Sr is projected on for the shares, and not for the counts.", "The d shell of Sr is wide enough to take in part of the neighbours' states, so its weight at the Fermi level can be too high.", "These states are calculated without spin–orbit coupling, which would split In 5p."], "values": {"filled_shells": {"In 5s": {"electrons_per_atom": 1.4, "centre_eV": -5.0, "lower_mark_eV": -7.9, "upper_mark_eV": -1.2}, "In 5p": {"electrons_per_atom": 1.9, "centre_eV": null, "lower_mark_eV": null, "upper_mark_eV": -0.6}, "As 4s": {"electrons_per_atom": 1.7, "centre_eV": -10.63, "lower_mark_eV": -11.2, "upper_mark_eV": -6.6}, "As 4p": {"electrons_per_atom": 4.1, "centre_eV": -2.48, "lower_mark_eV": -5.3, "upper_mark_eV": -1.0}}, "states_at_the_fermi_level_per_eV_per_atom": 0.32, "mean_states_per_eV_per_atom_in_ranges_from_the_fermi_level": {"−1.5 to 0 eV": 0.38, "−0.3 to 0 eV": 0.34, "0 to 0.3 eV": 0.37, "0 to 1.5 eV": 0.39}, "shares_at_the_fermi_level_percent": {"In 5p": 49, "Sr 4d": 18, "As 4p": 15, "In 5s": 13, "As 4s": 2, "the rest": 3}, "states_at_the_fermi_level_per_eV_per_atom_of_its_element": {"Sr 4d": 0.23, "In 5s": 0.081, "In 5p": 0.32, "As 4s": 0.021, "As 4p": 0.2}}, "structure": {"cell": {"a": 4.006, "b": 4.72, "c": 11.79}, "sites": [["Sr", "2a", 0, 0, 0], ["In", "2a", 0, 0, 0.2832], ["In", "2b", 0.5, 0, 0.7004], ["As", "2b", 0.5, 0, 0.46]], "relaxed_in": "r²SCAN+rVV10", "starting_structure": "a calculated one from the Alexandria database"}, "ground_state": {"method": "r²SCAN+rVV10", "program": "our DFT code", "energy_above_hull_meV_per_atom": 132, "magnetic_order": "none"}, "notes_on_the_results": {"notes": ["Part of In 5p lies far down, among the s bands, which pull its lower mark down to −8.3 eV, and can pull its centre too, which comes out at −3.07 eV, so neither is given as a value.", "Within 1.5 eV of the Fermi level the density of states, per eV and atom and averaged over about 0.1 eV, is highest (0.67) at the lower end of that range. Within 1.5 eV of the Fermi level it is lowest (0.28) at −0.80 eV."]}, "run_times": {"this_property": ["Our DFT code, r²SCAN+rVV10 single point with density of states, 2 runs (4 atoms, 576 k-points, 3,600-point k-mesh for the density of states): 23 to 41 s each on 16 vCPUs.", "Of these, the runs added for the analysis of the shells (methods run: r²SCAN+rVV10) used 11 vCPU-minutes.", "Of these, the runs added for the analysis of the Fermi level (methods run: r²SCAN+rVV10) used 6.1 vCPU-minutes.", "A calculation may also rest on runs that weren't added for it."]}}